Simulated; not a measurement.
{"film": "amorphous In–Ga–Zn oxide (In:Ga:Zn = 4:1:1)", "defect": "two H in an oxygen vacancy", "method": "Plane-wave PAW DFT in VASP 6.6.1, with the potentials In_d, Ga_d_GW, Zn, O and H, at 450 eV, in a periodic amorphous cell of about 72 metal atoms, made self-consistent at the one k-point (¼, ¼, ¼). Each run begins with a rough one in PBEsol, which in a charged cell gives a BRMIX warning, as it starts from neutral atoms. Every run is a single point at a structure that r²SCAN relaxed in our DFT code, in a cell that a learned potential had quenched. A defect's structure is a minimum from a search about one site. It needn't be the lowest there, nor its charge the stable one. The cell has one defect for about 100 O, and a uniform background cancels any charge. Its O are matched to the perfect film's by the least movement, which also names any vacant site, and a distance from the defect is from the nearest of that site and its H. r²SCAN and LAK are meta-GGAs, and HSE06 is a screened hybrid. A shift is a core electron's binding energy, as XPS sees it, less its element's mean in the perfect cell. An initial-state shift has no hole, and is that of the depth of r²SCAN's 1s level, for the metals too. A shift with the hole comes from the cost in total energy of taking an electron from one atom's O 1s, In 3d, Ga 2p or Zn 2p shell and out of the cell, while the valence electrons relax, without spin, and the atoms and the other core electrons are held. That cost less the 1s level's depth is set against its mean over eight O, or two atoms of that metal, drawn at random from the perfect cell, and the difference is added to the initial-state shift. A defect's cell is aligned with the perfect one on the levels of the half of the atoms that lie furthest from the defect. The atoms described are any hydroxyl's O, the nearest metal to any H on metal and, where electrons are trapped, the nearby metal or pair of metals whose spheres gain most s electrons in r²SCAN. Beside an H, those must also match the metals that hold the electrons in our DFT code. If that leaves no O or no metal, the most changed one is added, which is that within 4 Å whose 1s level the defect moves most, up or down. In, Ga and Zn count as bonded to O within 2.65, 2.35 and 2.5 Å, and to H within 2.45, 2.2 and 2.25, and H to O within 1.3.", "film's_making": "The film is modelled by 7 cubic, periodic and stoichiometric cells of 174 atoms, with no surface and no hydrogen of their own. A learned potential cooled each from a melt, at 10 K/ps from 1,900 to 700 K, at no pressure. 1 more of this film's cells was dropped for beginning to crystallise. r²SCAN relaxed the cells to zero pressure, though a cube keeps a shear stress of about 1 GPa, and aged them: it put a vacancy (neutral, and +2) or a proton at each O, or a hydride beside each metal atom, relaxed, undid that and relaxed again, and kept any form that was over 0.04 eV lower with no O–O or metal–metal bond. A wider search can still find lower ones. A sputtered or ALD film isn't made so, and its structure may differ.", "known_errors": "An initial-state shift can have the wrong sign beside a defect: in our first 450 or so defects, r²SCAN's hole added 0.4 to 1.0 eV at a hydroxyl, and took 0.3 to 1.0 eV from a metal with trapped electrons, 0.2 ± 0.1 from a hydride's metal and 0.1 ± 0.2 from an O beside a vacancy. Beside a charged defect that was alone, with no free carriers, the shifts would be roughly 0.2 eV higher for each positive charge and lower for each negative one, which can be 100% of them, and that isn't added. The few drawn atoms leave the zero of the shifts with a hole unsure by about 0.04 eV, or 8% of a shift of 0.5 eV. In five defects' cells, a cutoff of 600 eV or four k-points moved r²SCAN's shifts by at most 0.01 eV, or 2% of their mean size. Between gases, such shifts were within about 5% of those of PySCF with all electrons, though each metal had only two or three gases. No larger cell was tried, and no second code has repeated a film.", "lab_check": "Against hydroxyls' measured O 1s shifts in eight crystalline hydroxides and oxyhydroxides, r²SCAN's were 14% (0.16 eV) off on average, mostly too small, which passes our bar of 25%. LAK's and HSE06's were 12% off. In amorphous InGaZnO₄, ZnGa₂O₄ and ZnAl₂O₄, seven separations of O 1s from a metal's line, less the same in that metal's own oxide, were 92% (0.23 eV) off in r²SCAN, which misses that bar, though the sources themselves scatter by 0.1 to 0.3 eV. The shifts of metal–metal bonds in GaSe and InSe had the right sign and were 33% too small, but are too few for a test. No shift at a vacancy or a hydride was checked.", "series": "XPS shifts: pairs of H in oxygen vacancies in amorphous In–Ga–Zn oxide (In:Ga:Zn = 4:1:1)", "cell": {"name": "cell 1, site 98", "atoms_with_no_defect": "In48 Ga12 Zn12 O102", "side_Å": 13.16, "film's_density_g/cm³": 6.37}, "charge": "+2", "hydrogen_is": "one H on metal and a hydroxyl", "metals_about_the_vacant_site_in_the_perfect_film": "In4", "atoms_within_4_Å_of_the_defect_or_described_below,_by_their_numbers_in_this_cell,_xyz_in_Å": "the vacant site: 0.08 0.18 -0.20; H 173: 0.00 0.00 0.00; H 174: -1.72 2.36 3.16; O 129: -1.83 1.61 2.56; In 7: -1.20 -1.36 0.42; In 0: 2.03 -0.42 -0.89; In 23: 0.45 0.90 1.97; O 145: -0.89 3.63 4.99; O 105: 2.21 0.08 1.09; O 153: 0.77 0.13 -2.58; In 34: -2.28 -0.15 3.90; In 29: -0.87 1.66 -2.28; O 123: -0.60 -0.89 2.52; O 164: 0.78 1.50 3.95; In 21: -3.09 2.06 0.76; O 149: -1.27 2.62 -0.42; O 111: -2.78 -0.05 0.35; In 38: 0.83 3.61 3.71; O 135: -1.51 -1.83 -1.83; O 165: -3.90 4.21 4.10; O 132: -0.42 5.00 2.47; O 116: 1.35 -2.34 -1.38; O 103: -3.10 4.31 1.08; O 167: 0.97 2.83 1.53; In 16: -3.84 2.79 5.52; In 33: -2.50 5.46 2.88; O 152: -4.18 0.88 4.65; O 85: -1.39 0.42 5.75; O 168: -0.86 -3.36 0.73; In 35: 0.13 -1.90 -3.13; In 47: -0.54 2.21 6.57; In 37: -0.17 4.24 0.42; O 84: -5.03 1.69 1.48; O 154: -2.64 0.73 -2.80; In 39: -3.56 -0.53 -1.47; O 172: 0.67 2.92 -2.93", "about_this_form": ["The film doesn't go back once this defect is undone, so its changes include a lasting rearrangement."], "atoms": [{"line": "O 1s of atom 129", "is": "a hydroxyl's O", "neighbours_(and_how_many_O_each_metal_has)": "In at 2.24 Å (6 O), In at 2.25 Å (6 O), In at 2.46 Å (5 O); H at 0.972 Å", "from_the_defect_Å": 0.97, "in_the_perfect_film": "In at 2.13 Å (6 O), In at 2.14 Å (6 O), In at 2.21 Å (6 O)", "moved_from_there_Å": 0.42, "initial-state_shift_in_r²SCAN_eV": 1.14, "of_which_the_change_from_the_perfect_film_eV": 1.58, "shift_with_the_hole_eV": {"r²SCAN": 1.79, "LAK": 1.96, "HSE06": 1.8}}, {"line": "In 3d of atom 7", "is": "the nearest metal to an H on metal", "neighbours": "O at 2.05, 2.05, 2.23 and 2.32 Å; H at 1.86 Å; nearest metal In at 3.14 Å", "from_the_defect_Å": 1.86, "in_the_perfect_film": "O at 2.06, 2.07, 2.12, 2.21 and 2.21 Å; nearest metal In at 3.15 Å", "moved_from_there_Å": 0.12, "initial-state_shift_in_r²SCAN_eV": 0.65, "of_which_the_change_from_the_perfect_film_eV": 0.31, "shift_with_the_hole_eV": {"r²SCAN": 0.45, "LAK": 0.47, "HSE06": 0.48}}], "other_atoms_within_4_Å": {"columns": "the atom (and its neighbours), its distance from the defect in Å, its initial-state shift in r²SCAN, and the change in that from the perfect film, in eV", "rows": ["In 0 (4 O and 1 H, was 5 O) 2.16 0.36 0.30", "In 23 (5 O and 1 H, was 5 O) 2.21 0.23 0.37", "O 145 (In3, was In4) 2.37 0.07 -0.34", "O 105 (In3) 2.46 -0.09 0.37", "O 153 (In3Ga) 2.48 0.51 0.34", "In 34 (6 O) 2.68 0.16 0.23", "In 29 (6 O, was 5 O) 2.73 0.21 0.24", "O 123 (In4) 2.74 0.66 -0.05", "O 164 (In3) 2.76 -0.35 0.06", "In 21 (6 O) 2.78 -0.36 0.21", "O 149 (In4) 2.80 -0.32 0.15", "O 111 (In3) 2.80 -0.17 0.04", "In 38 (5 O) 2.90 0.12 -0.02", "O 135 (In3Ga, was In2Ga) 3.00 0.37 0.21", "O 165 (In3) 3.01 0.23 0.29", "O 132 (In4) 3.02 0.21 -0.09", "O 116 (In3) 3.03 0.03 -0.04", "O 103 (In3Zn) 3.17 0.05 0.20", "O 167 (In4) 3.18 -0.21 0.00", "In 16 (4 O, was 6 O) 3.20 0.47 0.35", "In 33 (6 O) 3.21 0.05 0.11", "O 152 (In4) 3.24 0.19 0.36", "O 85 (In3, was In4) 3.25 -0.38 0.15", "O 168 (In2Ga) 3.55 0.40 -0.02", "In 35 (5 O) 3.59 0.66 0.13", "In 47 (6 O) 3.61 -0.04 0.10", "In 37 (5 O) 3.67 -0.23 0.05", "O 84 (In3) 3.77 -0.50 0.11", "O 154 (In3) 3.80 -0.22 -0.03", "In 39 (5 O, was 4 O) 3.89 -0.20 -0.16", "O 172 (In2Ga) 3.91 -0.22 0.01"]}, "initial-state_shifts_in_r²SCAN_of_the_cell's_100_O_other_than_a_hydroxyl's": {"mean_change_from_the_perfect_film_of_the_19_within_4_Å_eV": 0.09, "greatest_eV": {"here": 0.99, "at_the_same_sites_in_the_perfect_film": 0.9}, "number_over_+0.8_eV": {"here": 1, "at_the_same_sites_in_the_perfect_film": 1}}, "rough_addition_to_the_shifts_beside_the_defect_if_it_were_alone,_with_no_background_or_free_carriers,_as_a_point_charge_in_the_film's_calculated_static_permittivity_eV": 0.37, "mean_seconds_for_one_hole_on_16_vCPUs,_with_the_last_two_starting_from_r²SCAN's_orbitals": {"the start in PBEsol": 284, "r²SCAN": 507, "LAK": 575, "HSE06": 3016}, "run_times": ["r²SCAN ground state, with core levels and field gradients, in VASP, 2 runs (174 to 175 atoms): 475 to 679 s each on 16 vCPUs (AMD EPYC, Intel Xeon).", "single points with a core hole in r²SCAN, then LAK, then HSE06, in VASP, 2 runs (175 atoms): 4,045 to 4,721 s each on 16 vCPUs (AMD EPYC, Intel Xeon).", "LAK ground state, with core levels and field gradients, in VASP (175 atoms): 910 s on 16 vCPUs (AMD EPYC).", "HSE06 ground state, with core levels and field gradients, in VASP (175 atoms): 4,122 s on 16 vCPUs (AMD EPYC)."]}